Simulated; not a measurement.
{"series": "Ions by the loss of X from SiClIX2, in the gas", "what_changes": "the ligand X", "about": "These values are gathered from the members' own records, and the series may have further members that aren't given here. A pair of members is compared in the methods that have both. The methods disagree on it if two put it in opposite orders, each by more than any stated margin, and it's otherwise too close to tell if one is within that margin. Signs are counted likewise. A percentage is null where the mean size is within the margin. Agreement between methods doesn't show that they're right.", "quantities": [{"quantity": "the threshold at 0 K of dissociative attachment, with the electron on what is lost, in eV", "methods_and_checks": ["A threshold is the least energy that an electron has to bring for the parts at rest, with no barrier or resonance calculated, and a negative one means that the step gives out energy. Single points in PySCF, in a triple-zeta basis with diffuse functions (quadruple zeta for CCSD(T)), on ωB97X-D3(BJ) structures, with a shared spin–orbit shift and, unless the value is vertical, zero-point energy. A member may never have been made. Each ion has the lowest form that any start reached. Other isomers weren't searched for, and may lie lower. Thresholds of attachment aren't checked against measurements."], "members": [{"member": "e⁻ + SiH2ClI → SiHClI + H⁻ (X = H)", "ωB97M-V": 3.04, "PBE0-D3(BJ)": 2.99, "r²SCAN-D4": 2.89, "B2GP-PLYP-D3(BJ)": 3.17, "CCSD(T)": 3.08}, {"member": "e⁻ + SiF2ClI → SiFClI + F⁻ (X = F)", "ωB97M-V": 3.28, "PBE0-D3(BJ)": 3.1, "r²SCAN-D4": 3.14, "B2GP-PLYP-D3(BJ)": 3.17, "CCSD(T)": 3.32}, {"member": "e⁻ + SiClBr2I → SiClBrI + Br⁻ (X = Br)", "ωB97M-V": 0.51, "PBE0-D3(BJ)": 0.41, "r²SCAN-D4": 0.31, "B2GP-PLYP-D3(BJ)": 0.46, "CCSD(T)": 0.47}], "agreement": {"margin": 0.05, "all methods": {"on_each_member's_sign": {"agree": 3, "disagree": 0}, "on_each_pair's_order": {"agree": 2, "disagree": 0, "too_close_to_tell": 1}}, "PBE0-D3(BJ) against ωB97M-V": {"on_each_member's_sign": {"agree": 3, "disagree": 0}, "on_each_pair's_order": {"agree": 3, "disagree": 0}, "mean_difference": -0.11, "mean_absolute_difference_as_percent_of_the_mean_size": 4.8, "mean_absolute_difference_in_changes_between_members_as_percent_of_their_mean_size": 4.7}, "r²SCAN-D4 against ωB97M-V": {"on_each_member's_sign": {"agree": 3, "disagree": 0}, "on_each_pair's_order": {"agree": 3, "disagree": 0}, "mean_difference": -0.163, "mean_absolute_difference_as_percent_of_the_mean_size": 7.2, "mean_absolute_difference_in_changes_between_members_as_percent_of_their_mean_size": 2.2}, "B2GP-PLYP-D3(BJ) against ωB97M-V": {"on_each_member's_sign": {"agree": 3, "disagree": 0}, "on_each_pair's_order": {"agree": 2, "disagree": 0, "too_close_to_tell": 1}, "mean_difference": -0.01, "mean_absolute_difference_as_percent_of_the_mean_size": 4.2, "mean_absolute_difference_in_changes_between_members_as_percent_of_their_mean_size": 8.7}, "CCSD(T) against ωB97M-V": {"on_each_member's_sign": {"agree": 3, "disagree": 0}, "on_each_pair's_order": {"agree": 3, "disagree": 0}, "mean_difference": 0.0133, "mean_absolute_difference_as_percent_of_the_mean_size": 1.8, "mean_absolute_difference_in_changes_between_members_as_percent_of_their_mean_size": 2.9}}}, {"quantity": "the threshold at 0 K of dissociative ionisation, in eV", "methods_and_checks": ["A threshold is the least energy that an electron has to bring for the parts at rest, with no barrier or resonance calculated, and a negative one means that the step gives out energy. Single points in PySCF, in a triple-zeta basis with diffuse functions (quadruple zeta for CCSD(T)), on ωB97X-D3(BJ) structures, with a shared spin–orbit shift and, unless the value is vertical, zero-point energy. A member may never have been made. Each ion has the lowest form that any start reached. Other isomers weren't searched for, and may lie lower. The check that follows covers only the members that are marked as within it. On 16 measured thresholds of dissociative ionisation (of halomethanes, three hydrides and three carbonyls), ωB97M-V is off by a mean of 0.25 eV (2.1%), which passes the limit of 3% that was set beforehand, as do its trends."], "members": [{"member": "e⁻ + SiH2ClI → SiHClI⁺ + H + 2 e⁻ (X = H)", "ωB97M-V": 11.29, "PBE0-D3(BJ)": 11.22, "r²SCAN-D4": 11.25, "B2GP-PLYP-D3(BJ)": 11.2, "CCSD(T)": 11.33}, {"member": "e⁻ + SiF2ClI → SiFClI⁺ + F + 2 e⁻ (X = F)", "ωB97M-V": 14.37, "PBE0-D3(BJ)": 14.24, "r²SCAN-D4": 14.37, "B2GP-PLYP-D3(BJ)": 14.31, "CCSD(T)": 14.44}, {"member": "e⁻ + SiClBr2I → SiClBrI⁺ + Br + 2 e⁻ (X = Br)", "ωB97M-V": 11.21, "PBE0-D3(BJ)": 11.28, "r²SCAN-D4": 11.27, "B2GP-PLYP-D3(BJ)": 11.18, "CCSD(T)": 11.22}], "agreement": {"margin": 0.05, "all methods": {"on_each_member's_sign": {"agree": 3, "disagree": 0}, "on_each_pair's_order": {"agree": 2, "disagree": 1}}, "PBE0-D3(BJ) against ωB97M-V": {"on_each_member's_sign": {"agree": 3, "disagree": 0}, "on_each_pair's_order": {"agree": 2, "disagree": 1}, "mean_difference": -0.0433, "mean_absolute_difference_as_percent_of_the_mean_size": 0.7, "mean_absolute_difference_in_changes_between_members_as_percent_of_their_mean_size": 6.3}, "r²SCAN-D4 against ωB97M-V": {"on_each_member's_sign": {"agree": 3, "disagree": 0}, "on_each_pair's_order": {"agree": 2, "disagree": 0, "too_close_to_tell": 1}, "mean_difference": 0.00667, "mean_absolute_difference_as_percent_of_the_mean_size": 0.3, "mean_absolute_difference_in_changes_between_members_as_percent_of_their_mean_size": 3.2}, "B2GP-PLYP-D3(BJ) against ωB97M-V": {"on_each_member's_sign": {"agree": 3, "disagree": 0}, "on_each_pair's_order": {"agree": 2, "disagree": 0, "too_close_to_tell": 1}, "mean_difference": -0.06, "mean_absolute_difference_as_percent_of_the_mean_size": 0.5, "mean_absolute_difference_in_changes_between_members_as_percent_of_their_mean_size": 1.9}, "CCSD(T) against ωB97M-V": {"on_each_member's_sign": {"agree": 3, "disagree": 0}, "on_each_pair's_order": {"agree": 3, "disagree": 0}, "mean_difference": 0.04, "mean_absolute_difference_as_percent_of_the_mean_size": 0.3, "mean_absolute_difference_in_changes_between_members_as_percent_of_their_mean_size": 1.9}}}, {"quantity": "the threshold at 0 K of dissociative attachment, with the electron on what remains, in eV", "methods_and_checks": ["A threshold is the least energy that an electron has to bring for the parts at rest, with no barrier or resonance calculated, and a negative one means that the step gives out energy. Single points in PySCF, in a triple-zeta basis with diffuse functions (quadruple zeta for CCSD(T)), on ωB97X-D3(BJ) structures, with a shared spin–orbit shift and, unless the value is vertical, zero-point energy. A member may never have been made. Each ion has the lowest form that any start reached. Other isomers weren't searched for, and may lie lower. Thresholds of attachment aren't checked against measurements."], "members": [{"member": "e⁻ + SiH2ClI → SiHClI⁻ + H (X = H)", "ωB97M-V": 1.12, "PBE0-D3(BJ)": 1.1, "r²SCAN-D4": 1.18, "B2GP-PLYP-D3(BJ)": 1.18, "CCSD(T)": 1.2}, {"member": "e⁻ + SiF2ClI → SiFClI⁻ + F (X = F)", "ωB97M-V": 3.52, "PBE0-D3(BJ)": 3.46, "r²SCAN-D4": 3.66, "B2GP-PLYP-D3(BJ)": 3.62, "CCSD(T)": 3.68}, {"member": "e⁻ + SiClBr2I → SiClBrI⁻ + Br (X = Br)", "ωB97M-V": 0.52, "PBE0-D3(BJ)": 0.67, "r²SCAN-D4": 0.73, "B2GP-PLYP-D3(BJ)": 0.66, "CCSD(T)": 0.6}], "agreement": {"margin": 0.05, "all methods": {"on_each_member's_sign": {"agree": 3, "disagree": 0}, "on_each_pair's_order": {"agree": 3, "disagree": 0}}, "PBE0-D3(BJ) against ωB97M-V": {"on_each_member's_sign": {"agree": 3, "disagree": 0}, "on_each_pair's_order": {"agree": 3, "disagree": 0}, "mean_difference": 0.0233, "mean_absolute_difference_as_percent_of_the_mean_size": 4.5, "mean_absolute_difference_in_changes_between_members_as_percent_of_their_mean_size": 7.0}, "r²SCAN-D4 against ωB97M-V": {"on_each_member's_sign": {"agree": 3, "disagree": 0}, "on_each_pair's_order": {"agree": 3, "disagree": 0}, "mean_difference": 0.137, "mean_absolute_difference_as_percent_of_the_mean_size": 7.9, "mean_absolute_difference_in_changes_between_members_as_percent_of_their_mean_size": 5.0}, "B2GP-PLYP-D3(BJ) against ωB97M-V": {"on_each_member's_sign": {"agree": 3, "disagree": 0}, "on_each_pair's_order": {"agree": 3, "disagree": 0}, "mean_difference": 0.1, "mean_absolute_difference_as_percent_of_the_mean_size": 5.8, "mean_absolute_difference_in_changes_between_members_as_percent_of_their_mean_size": 2.7}, "CCSD(T) against ωB97M-V": {"on_each_member's_sign": {"agree": 3, "disagree": 0}, "on_each_pair's_order": {"agree": 3, "disagree": 0}, "mean_difference": 0.107, "mean_absolute_difference_as_percent_of_the_mean_size": 6.2, "mean_absolute_difference_in_changes_between_members_as_percent_of_their_mean_size": 2.7}}}]}